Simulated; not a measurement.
{"formula": "TiV3O8", "space_group": "P1", "property": "band gap and magnetic moments under pressure", "method": {"name": "r²SCAN+U (U = 1.4 eV on Ti and 1 eV on V), from cells of slightly less and more volume with the shape and atoms relaxed, at 0 K", "program": "dft", "known_error": "In our tests of r²SCAN on nine mostly stiff crystals without moments, the gap's dE/d ln V was on average 1.0 eV from the measured one and its dE/dP 7 meV per GPa, though a soft crystal's error per GPa can be many times that, and those tests say nothing of a magnet's slopes."}, "notes": ["The remaining notes are on the crystal's structure and ground state.", "r²SCAN+U can choose the wrong magnetic order, or give one to a crystal that really has none.", "A U can give moments to a compound with one d electron that really has none, as it does the metal SrVO₃, and VO₂, whose ions really pair."], "values": {"gap_slope_with_pressure_meV_per_GPa": -30.0, "gap_slope_with_log_volume_eV": 5.03, "least_direct_gap_slope_with_log_volume_eV": 3.6, "log_moment_slope_with_log_volume": 0.35, "hydrostatic_bulk_modulus_GPa": 167}, "structure": {"cell": {"a": 3.708, "b": 7.651, "c": 10.271, "alpha": 90.72, "beta": 100.06, "gamma": 103.81}, "sites": [["Ti", "1a", 0, 0, 0], ["Ti", "1a", -0.0015, 0.4998, 0.5003], ["V", "1a", 0.0354, 0.3784, 0.7957], ["V", "1a", 0.1235, 0.878, 0.2957], ["V", "1a", 0.3405, 0.7727, 0.8102], ["V", "1a", 0.3392, 0.2729, 0.31], ["V", "1a", 0.3722, 0.1547, 0.6088], ["V", "1a", 0.3836, 0.6549, 0.1086], ["O", "1a", 0.0543, 0.1969, 0.9171], ["O", "1a", 0.0499, 0.6966, 0.4172], ["O", "1a", 0.1272, 0.5871, 0.6799], ["O", "1a", 0.1321, 0.0873, 0.1796], ["O", "1a", 0.2432, 0.5708, 0.9224], ["O", "1a", 0.252, 0.0705, 0.4232], ["O", "1a", 0.3197, 0.9646, 0.6852], ["O", "1a", 0.3221, 0.4645, 0.1849], ["O", "1a", 0.4542, 0.9201, 0.9859], ["O", "1a", 0.4509, 0.4199, 0.486], ["O", "1a", 0.5405, 0.3415, 0.7623], ["O", "1a", 0.5519, 0.8409, 0.2621], ["O", "1a", 0.8228, 0.312, 0.332], ["O", "1a", 0.8235, 0.812, 0.8318], ["O", "1a", 0.917, 0.2351, 0.6142], ["O", "1a", 0.9256, 0.7352, 0.1139]], "relaxed_in": "r²SCAN+U (U = 1.4 eV on Ti and 1 eV on V)", "starting_structure": "a calculated one from the Materials Project"}, "ground_state": {"method": "r²SCAN+U", "program": "dft", "energy_above_hull_meV_per_atom": 23, "band_gap_eV": 0.37, "magnetic_order": "ferromagnetic"}, "notes_on_the_results": {"notes": ["With 1% less and more volume (steps of 0.01 in ln V), and the shape and atoms relaxed, in the same magnetic order, the pressure changes by +1.73 and −1.62 GPa, which is a bulk modulus of 167 GPa. Each 1% of volume changes a by 0.40%, b by 0.38% and c by 0.25%, and the angles too.", "The r²SCAN+U gap changes by −49 meV when squeezed and by +51 meV when stretched, so dE/d ln V is 5.03 eV and dE/dP is −30.0 meV per GPa.", "The least direct gap changes by −37 meV when squeezed and by +36 meV when stretched, so its dE/d ln V is 3.60 eV and its dE/dP is −21.5 meV per GPa.", "The integral of the spin density's size, which is 0.32 μB per atom, changes by −0.35% when squeezed and by +0.34% when stretched, so d ln m/d ln V is 0.35. The net moment doesn't change."]}, "run_times": {"this_property": ["r²SCAN+U relaxation in a fixed cell, 11 runs (24 atoms, 144 k-points, spin-polarised): from 69 s (1 step) to 4.9 min (7 steps) on 16 vCPUs (AMD EPYC), summing to 33 min.", "r²SCAN+U single point with band energies, 3 runs (24 atoms, 144 k-points, bands at 64 k-points, spin-polarised): 59 to 68 s each on 16 vCPUs (AMD EPYC), summing to 3.2 min.", "Together these used 9.8 vCPU-hours."]}}